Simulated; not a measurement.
{"formula": "LiVO2", "space_group": "R-3m", "property": "sound speeds, the Debye temperature, and rough estimates of the thermal conductivity", "method": {"name": "Christoffel's equation for sound, starting from the crystal as relaxed in optB86b-vdW", "program": "VASP 6.6.1", "in_general": "The elastic constants, from strained cells in the ground state's own method, give the speeds and the Debye temperature. Cahill's model gives the conductivity of a glass, and Slack's formula a rough one for the crystal, with no scattering calculated and the anharmonicity guessed from Poisson's ratio. In our test on 51 measured crystals, with r²SCAN's elastic constants, Slack's was typically off by a factor of 2.6, either way. The ground state's own program gives the stresses. Our own scripts fit the elastic constants to them, and apply the published formulas.", "caveats": ["The ground state's runs didn't search the filling of the open d or f shell, so a state of lower energy, perhaps with a gap, may have been missed."]}, "structure": {"cell": {"a": 2.838, "c": 14.774}, "sites": [["Li", "3a", 0, 0, 0], ["V", "3b", 0, 0, 0.5], ["O", "6c", 0, 0, 0.246]], "relaxed_in": "optB86b-vdW", "starting_structure": "a calculated one from the Materials Project"}, "values": {"longitudinal_sound_speed_of_a_polycrystal_in_km/s": null, "shear_sound_speed_of_a_polycrystal_in_km/s": null, "Debye_mean_of_the_sound_speeds_in_km/s": null, "highest_sound_speed_in_any_direction_in_km/s": null, "lowest_sound_speed_in_any_direction_in_km/s": null, "acoustic_impedance_of_a_polycrystal_in_MRayl": null, "Debye_temperature_from_the_elastic_constants_in_K": null, "least_lattice_thermal_conductivity_at_300_K_by_Cahill's_model_in_W/(m_K)": null, "lattice_thermal_conductivity_at_300_K_by_Slack's_formula_in_W/(m_K)": null}, "notes_on_the_results": {"notes": ["Sound, from the elastic constants by VASP's optB86b-vdW: not settled, since a strained cell's calculation failed."]}, "run_times": {"this_calculation": ["The learned potential PET-OMat, finite-difference Hessian to precondition DFT's relaxation, 9 runs (16 atoms): 7 to 8 s each on 4 vCPUs (Intel Xeon), summing to 71 s.", "VASP, optB86b-vdW relaxation in a fixed cell for the elastic constants, 7 runs (16 atoms, 1,320 k-points, spin-polarised): from 41 min (3 steps) to 8.0 h (15 steps) on 32 vCPUs, summing to 16 h.", "VASP, optB86b-vdW relaxation in a fixed cell for the elastic constants, unfinished (16 atoms, 1,320 k-points, spin-polarised): 10 h on 32 vCPUs (AMD EPYC).", "Together these used 842 vCPU-hours."]}}